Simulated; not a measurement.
{"formula": "Ba6BiSb2P", "space_group": "P2_1/c", "property": "Mössbauer parameters", "of": {"nucleus": "121Sb"}, "method": {"name": "r²SCAN+rVV10", "program": "dft", "known_error": "In our tests its isomer shifts missed 16 measured ones by 0.5 mm/s on average, and its quadrupole couplings missed 83 measured ones of various elements, three of them Sb's, by 10% in the median."}, "notes": ["The parameters are for atoms at rest. Velocities are for the γ ray of 37.13 keV. The coupling is eQVzz, for the ground level's tabulated quadrupole moment Q of −543 mb (Stone, IAEA, INDC(NDS)-0833, 2021).", "The isomer shift is against InSb, from the density at the nucleus by a straight line that is fitted to the measured shifts of 16 sites. In our tests that line put InSb itself at +0.47 mm/s, and not at zero. How well it ranks similar crystals hasn't been tested.", "Spin–orbit coupling is left out, which can move the gradients at and beside Bi and Sb. In our tests it moved some heavy elements' by next to nothing, and Bi's in Bi₂Se₃ by over half.", "The remaining notes are on the crystal's structure and ground state.", "Without spin–orbit coupling, the gap in r²SCAN+rVV10 of a compound of Pb, Bi or Po can be far wider than the real one, as it is in PbTe and Bi₂Te₃.", "With spin–orbit coupling a gap in r²SCAN+rVV10 is usually too narrow, so it needn't be nearer the real one than the gap without."], "values": {"sites": {"Sb": {"isomer_shift_mm_per_s": 0.86, "quadrupole_coupling_mm_per_s": 2.87, "Vzz_1e21_V_per_m2": -6.55, "asymmetry": 0.62, "Vzz_axis": "towards a neighbouring Ba"}}}, "structure": {"cell": {"a": 8.421, "b": 9.082, "c": 14.518, "beta": 125.22}, "sites": [["Ba", "4e", 0.1284, 0.1771, 0.4326], ["Ba", "4e", 0.2543, 0.6977, 0.4262], ["Ba", "4e", 0.4099, 0.0759, 0.2615], ["Bi", "2a", 0, 0, 0], ["Sb", "4e", 0.22, 0.0816, 0.7485], ["P", "2d", 0.5, 0, 0.5]], "relaxed_in": "r²SCAN+rVV10", "starting_structure": "a calculated one from the Alexandria database"}, "ground_state": {"method": "r²SCAN+rVV10", "program": "dft", "energy_above_hull_meV_per_atom": 67, "magnetic_order": "none"}, "notes_on_the_results": {"notes": ["By Löwdin's projections, Sb's valence shell holds 1.58 s and 4.03 p electrons, of which the p orbital along the axis of Vzz holds 1.34 electrons, and the two across it 1.34 each on average. These counts move charge from anions to cations, so they compare only between sites with like neighbours, and to about 0.03 electron. In our tests an imbalance of under 0.2 electron followed the gradient poorly. In a few test crystals an s electron was worth about −19 mm/s of shift, and a p electron +1."]}, "run_times": {"this_property": ["r²SCAN+rVV10 single point with electric field gradients (20 atoms, 54 k-points): 24 s on 16 vCPUs (AMD EPYC).", "r²SCAN+rVV10 single point (20 atoms, 54 k-points): 34 s on 16 vCPUs (AMD EPYC).", "Together these used 15 vCPU-minutes."]}}